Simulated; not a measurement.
{"formula": "C10H12La2O16", "space_group": "P2_1/c", "property": "band gap under pressure", "method": {"name": "r²SCAN+rVV10, from cells of slightly less and more volume with the shape and atoms relaxed, at 0 K", "program": "dft", "known_error": "In our tests of r²SCAN on nine mostly stiff crystals without moments, the gap's dE/d ln V was on average 1.0 eV from the measured one and its dE/dP 7 meV per GPa, though a soft crystal's error per GPa can be many times that."}, "notes": ["The remaining notes are on the crystal's structure and ground state.", "The gap in r²SCAN+rVV10 is typically 20 to 30% too narrow, by our tests."], "caution": "Some of these results are doubtful; see the notes after them.", "structure": {"cell": {"a": 6.924, "b": 17.333, "c": 6.827, "beta": 104.97}, "sites": [["La", "4e", 0.2351, 0.0817, 0.4212], ["H", "4e", -0.0012, 0.1904, 0.8073], ["H", "4e", 0.0622, 0.6998, 0.4581], ["H", "4e", 0.2951, 0.7168, 0.0109], ["H", "4e", 0.3613, 0.0982, 0.9194], ["H", "4e", 0.332, 0.6794, 0.2581], ["H", "4e", 0.4795, 0.5499, 0.6558], ["C", "4e", 0.0237, 0.2258, 0.9455], ["C", "4e", 0.0963, 0.5221, 0.4962], ["C", "4e", 0.2449, 0.2232, 0.0528], ["C", "4e", 0.2342, 0.5966, 0.0219], ["C", "4e", 0.2334, 0.6772, 0.1048], ["O", "4e", 0.0328, 0.6964, 0.1002], ["O", "4e", 0.0703, 0.5649, 0.9361], ["O", "4e", 0.083, 0.5703, 0.3577], ["O", "4e", 0.2519, 0.506, 0.6318], ["O", "4e", 0.309, 0.1588, 0.1301], ["O", "4e", 0.3471, 0.2173, 0.555], ["O", "4e", 0.3862, 0.0731, 0.8007], ["O", "4e", 0.3986, 0.5628, 0.0399]], "relaxed_in": "r²SCAN+rVV10", "starting_structure": "a measured one from the Crystallography Open Database"}, "values": {"gap_slope_with_pressure_meV_per_GPa": null, "gap_slope_with_log_volume_eV": null, "least_direct_gap_slope_with_log_volume_eV": 1.02, "hydrostatic_bulk_modulus_GPa": 40.5}, "ground_state": {"method": "r²SCAN+rVV10", "program": "dft", "energy_above_hull_meV_per_atom": 126, "band_gap_eV": 4.18, "magnetic_order": "none"}, "notes_on_the_results": {"notes": ["With 2% less and more volume (steps of 0.02 in ln V), and the shape and atoms relaxed, the pressure changes by +0.86 and −0.76 GPa, which is a bulk modulus of 40.5 GPa. Each 1% of volume changes a by 0.28%, b by 0.21% and c by 0.54%, and the angles too.", "The r²SCAN+rVV10 gap changes by −28 meV when squeezed and by +20 meV when stretched. Those make no single slope. The squeezed side alone gives a dE/d ln V of 1.42 eV and the stretched side 0.99, and neither counts as a result.", "The least direct gap changes by −24 meV when squeezed and by +17 meV when stretched, so its dE/d ln V is 1.02 eV and its dE/dP is −25.1 meV per GPa."]}, "run_times": {"this_property": ["r²SCAN+rVV10 relaxation in a fixed cell, 7 runs (80 atoms, 60 k-points): from 79 s (4 steps) to 2.9 min (9 steps) on 16 vCPUs (Intel Xeon), summing to 13 min.", "r²SCAN+rVV10 single point with band energies, 3 runs (80 atoms, 12 k-points): from 21 s (bands at 47 k-points) to 45 s (bands at 41 k-points) on 16 vCPUs, summing to 1.7 min.", "Together these used 4.0 vCPU-hours."]}}